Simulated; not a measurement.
{"formula": "RbVCl5", "space_group": "Imm2", "property": "orbital make-up of the electronic states", "method": {"name": "r²SCAN+U+rVV10 (U = 1 eV on V), with Löwdin's projections of the states", "program": "our DFT code", "known_error": "In our tests on eleven compounds of Cr to Ni, VASP's U, which acts on other orbitals than our DFT code's, gave the d states 1 to 9 points more of the valence edge, in one made the lowest empty state another band's, and moved the d states' centre up by up to 0.4 eV and the anion's p down by up to 0.6 in the five where those were compared, while another choice of orbitals often changes a share by 10 to 60% of itself."}, "notes": ["Our DFT code projects the states on free atoms' orbitals, made orthogonal by Löwdin's method, and our own script averages over energy, so counts and shares are approximate.", "A shell's centre is the mean energy of the middle 80% of its filled states, over all its element's atoms, and its marks are the means around their 10% and 90% points. Its count includes its share of the bonds, so a formally empty shell has one too.", "Energies are from the valence-band top, and states are counted down to −17 eV. A shell may have gaps between its marks, so its centre is a mean and needn't be a level. Weight in a distant band can pull a mark far out, and the centre too.", "The U lowers the filled states of the shell that it acts on and raises the empty ones, so these figures depend on its size.", "The shares of the highest filled and the lowest empty state are means over any states that are degenerate with them. Those within 0.3 eV can differ, since a flatter band nearby can outweigh that state.", "The rest of the states lies in shells that aren't named, such as most elements' outer s, or in no orbital, as between the atoms. Most metals' empty p shells aren't projected on, so their neighbours' counts and shares take in part of that weight.", "These states are calculated without spin–orbit coupling, which would split Rb 4p.", "The remaining notes are on the crystal's structure and ground state.", "In our tests on five chlorides and bromides, the gap in r²SCAN with a U was up to 1.5 eV too narrow.", "r²SCAN+U+rVV10 can choose the wrong magnetic order, or give one to a crystal that really has none.", "A U can give moments to a compound with one d electron that really has none, as it does the metal SrVO₃, and VO₂, whose ions really pair."], "caution": "The crystal's structure or ground state is in some doubt; see the notes after the results.", "structure": {"cell": {"a": 7.287, "b": 10.558, "c": 6.103}, "sites": [["Rb", "2a", 0, 0, 0], ["V", "2b", 0, 0.5, 0.1643], ["Cl", "2b", 0, 0.5, 0.5262], ["Cl", "4c", 0.2258, 0, 0.5137], ["Cl", "4d", 0, 0.2832, 0.1687]], "relaxed_in": "r²SCAN+U+rVV10 (U = 1 eV on V)", "starting_structure": "a calculated one from the Alexandria database"}, "values": {"filled_shells": {"Rb 4p": {"electrons_per_atom": 6.0, "centre_eV": -9.56, "lower_mark_eV": -9.6, "upper_mark_eV": -9.5}, "V 3d": {"electrons_per_atom": 3.4, "centre_eV": -2.91, "lower_mark_eV": null, "upper_mark_eV": -0.2}, "Cl 3p": {"electrons_per_atom": 5.4, "centre_eV": -2.28, "lower_mark_eV": -3.8, "upper_mark_eV": -0.8}}, "shares_within_0.3_eV_of_the_valence_band_top_percent": {"V 3d": 52, "Cl 3p": 47, "the rest": 1}, "shares_within_0.3_eV_of_the_conduction_band_bottom_percent": {"V 3d": 74, "Cl 3p": 24, "the rest": 2}, "shares_of_the_highest_filled_state_percent": {"V 3d": 50, "Cl 3p": 49, "the rest": 1}, "shares_of_the_lowest_empty_state_percent": {"V 3d": 77, "Cl 3p": 22, "the rest": 2}, "other_spins_edge_below_the_valence_band_top_eV": 0.6, "other_spins_edge_above_the_conduction_band_bottom_eV": 0.77, "top_and_bottom_have_opposite_spins": false}, "ground_state": {"method": "r²SCAN+U+rVV10", "program": "our DFT code", "energy_above_hull_meV_per_atom": 125, "magnetic_order": "ferromagnetic", "kind_of_order_is_decided_in_this_method": false}, "notes_on_the_results": {"notes": ["Part of V 3d lies far down, among the s bands, which pull its lower mark down to −6.1 eV, so that isn't given as a value.", "The highest energy at which Rb 4p holds most of the states is −9.47 eV, and the next band begins 4.90 eV above that.", "The remaining notes are on the crystal's structure and ground state.", "The magnetic order is undecided, since the lowest states are too close to rank with confidence.", "The gap depends on the order: in r²SCAN+U+rVV10 and on the same k-points, another state, with opposed spins and no net moment, has a gap that is 0.06 eV wider.", "The electrons with a U may settle in several states, and this is the lowest that a search found in this cell."]}, "run_times": {"this_property": ["Our DFT code, r²SCAN+U+rVV10 single point with density of states (7 atoms, 6×6×6 k-mesh, 12×12×12 k-mesh for the density of states, spin-polarised): 83 s on 16 vCPUs (Intel Xeon)."]}}